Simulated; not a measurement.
{"material": "A free film of cubic (fluorite, Fm-3m) CeO2 with (110) faces, 8 layers of cations thick, at its crystal's own lattice, with 2 × (O added as a peroxide) on each face of the cell", "series": ["A free film of cubic (fluorite, Fm-3m) CeO2 with (110) faces, 8 layers of cations thick, at its crystal's own lattice, with both faces ended alike. What changes is the ending."], "method": "Plane-wave PAW DFT in VASP 6.6.1, with static nuclei and a 600 eV cutoff, on a neutral periodic film of Ce16O36 with 14 Å of vacuum and a dipole correction. It was cut from the crystal's r²SCAN+rVV10 structure (indexed on a cell of 5.427, 5.427 and 5.427 Å at 90.0°, 90.0° and 90.0°), with a face of 5.427 × 7.675 Å at 90.0°. Energies are on a 2×1 k-mesh that is shifted off Γ. Levels are on a 2×2 one with Γ, which can miss a band's edge, and so are HSE06's energies, as differences from r²SCAN+rVV10's. One-shot HSE06 is HSE06's energy and levels on r²SCAN+rVV10's orbitals, without self-consistency. There is no vibrational energy, substrate or electrode. The learned potential PET-MAD, with an electrostatic term of ours, relaxed 399 arrangements of a face on 1 cut of the crystal, with the inside held, and then 48 whole films. With its steps, r²SCAN+rVV10 relaxed 4 structures, and this is the lowest that keeps the phase. The others ended +0.03, +0.07 and +0.08 eV from it. No larger cell was searched, and no other phase unless the film fell into it. Every atom was free, with no symmetry. The other functionals' values are single points on that structure and on its crystal's. By our own marks, a film keeps its phase if at most a twentieth of its middle layers' bonds break, as few are new, and as vectors they lie within 0.35 Å of the crystal's on average. A bond that moves by over 1.2 Å counts as broken.", "known_errors": ["We have no measured energy for this sort of ending.", "The crystals' ionisation energies in HSE06, one-shot or self-consistent, against 9 from photoemission on oxides and GaN: 7% off on average (our mark is 10%), and 3 are too large in size; the changes between them are 71% off (mark 50%), and 24 of 27 go the right way. This missed our marks.", "A search with twice the effort, from another seed, found a lower form, by over 0.02 J/m², in 3 of 34 films with an ending or moved ions that keep their phase. The largest gain was 0.09 J/m², or 8% of their mean surface energy.", "The records give the forms so found, but a film with no such start may have missed as much.", "In PBEsol, Quantum ESPRESSO's energies for each area differ from VASP's by 1.1% on average, in 82 of our bare films.", "On average over the 20 of our bare CeO2 films that had both, one-shot HSE06 differs from self-consistent HSE06 by 1.1% in the energy for each area, -0.05 eV (-0.7%) in the ionisation energy and +1.02 eV (+32.1%) in the gap."], "thickness_at_the_crystal's_density_nm": 1.53, "r²SCAN+rVV10_phase": "Of the 96 bonds that its middle has as cut, it has broken 0, and it has made 0 new. As vectors they lie 0.08 Å from the crystal's. The coordination there is 8.0. So it keeps its phase.", "energies": {"about": "The film's energy over that of its crystal and the gases, for the area of its two faces, so it's their mean. The cell takes up 2 O2, as free molecules at 0 K.", "surface_energy_J_per_m2": {"r²SCAN+rVV10": 1.604, "r²SCAN": 1.454, "PBEsol": 1.263, "LDA": 1.242, "one-shot HSE06": 1.486, "spread_as_percent_of_the_main_value": 23}, "the_compound's_usual_phase": "cubic (fluorite, Fm-3m)", "the_film's_energy_over_that_phase's_crystal_and_the_gases_meV_per_cation": {"r²SCAN+rVV10": 521.4, "r²SCAN": 472.5, "PBEsol": 410.4, "LDA": 403.5, "one-shot HSE06": 482.8}, "coverage": "4.80 × (O added as a peroxide) per nm²", "energy_of_the_change_from_the_bare_film_eV": {"for": "each (O added as a peroxide)", "r²SCAN+rVV10": 0.221, "r²SCAN": 0.308, "PBEsol": 0.141, "LDA": -0.129, "one-shot HSE06": 0.42, "methods_agree_on_the_sign": "no"}}, "r²SCAN+rVV10_stress": {"about": "The film's stress beyond its crystal's, as the mean of its two faces. It's positive where a face would shrink, and x is along the cell's first axis.", "surface_stress_N_per_m": {"xx": -0.53, "yy": 0.3, "xy": 0.01}}, "levels_eV": {"the_top's_vacuum_over_the_bottom's": {"r²SCAN+rVV10": 0.0, "r²SCAN": 0.0, "PBEsol": 0.0, "LDA": 0.0}, "about_the_edges": "Against the vacuum beside each face. The film's own edges are its last filled and first empty levels, wherever in the film they lie. The crystal's edges are those of the bulk, placed by the mean potential at the middle layers' cations, so they leave out surface states and confinement.", "the_film's_own_edges": {"r²SCAN+rVV10": {"top": {"ionisation_energy": 5.93, "electron_affinity": 4.61}, "bottom": {"ionisation_energy": 5.93, "electron_affinity": 4.61}, "gap": 1.32}, "one-shot HSE06": {"top": {"ionisation_energy": 6.58, "electron_affinity": 2.86}, "bottom": {"ionisation_energy": 6.58, "electron_affinity": 2.86}, "gap": 3.72}}, "the_crystal's_edges": {"r²SCAN+rVV10": {"top": {"ionisation_energy": 6.79, "electron_affinity": 4.61}, "bottom": {"ionisation_energy": 6.79, "electron_affinity": 4.61}, "gap": 2.18}, "one-shot HSE06": {"top": {"ionisation_energy": 7.34, "electron_affinity": 2.9}, "bottom": {"ionisation_energy": 7.34, "electron_affinity": 2.9}, "gap": 4.44}}, "change_in_the_crystal's_ionisation_energy_from_the_bare_film_as_the_faces'_mean": {"r²SCAN+rVV10": 1.28, "one-shot HSE06": 1.3, "methods_agree_on_the_sign": "yes"}, "a_triplet's_energy_over_this_state_in_r²SCAN+rVV10": "about 1.6. "}, "r²SCAN+rVV10_structure": {"about": "Coordinations are Hoppe's effective ones, with their weighted bond lengths. An anion's charge is Bader's, with its hydrogens'. A face's anions are those down to 1.2 Å under its outer layer of cations.", "space_group_within_0.05_A": "P2_1", "its_cut_leaves_two_like_faces": true, "the_crystal": {"coordination": 8.0, "bond_A": 2.35, "bader_charge_e": 2.38, "anions": ["8 O on 4 cations at 2.35 Å, -1.19 e"]}, "layers_of_cations_from_the_top": {"coordination": [6.6, 8.3, 8.0, 8.0, 8.0, 8.0, 8.3, 6.6], "bond_A": [2.29, 2.365, 2.348, 2.349, 2.349, 2.348, 2.365, 2.29], "bader_charge_e": [2.34, 2.38, 2.39, 2.38, 2.38, 2.39, 2.38, 2.34]}, "spacings_between_them_A": [1.822, 1.963, 1.904, 1.93, 1.904, 1.963, 1.822], "their_changes_from_the_crystal's_percent": [-5.0, 2.3, -0.7, 0.6, -0.7, 2.3, -5.0], "each_face's_anions_and_any_foreign_ones_inside": {"top": ["2 O on 3 cations at 2.25 Å, -1.14 e", "3 O of a peroxide on 2 cations at 2.43 Å, -0.58 e", "1 O of a peroxide on 3 cations at 2.39 Å, -0.66 e"], "bottom": ["2 O on 3 cations at 2.25 Å, -1.14 e", "3 O of a peroxide on 2 cations at 2.43 Å, -0.58 e", "1 O of a peroxide on 3 cations at 2.39 Å, -0.66 e"]}, "cell_A": [[5.427, 0.0, 0.0], [0.0, 7.675, 0.0], [0.0, 0.0, 30.2]], "fractional_positions": {"O": "0.3535 0.9995 0.7680; 0.8660 0.4069 0.7357; 0.8661 0.5921 0.7356; 0.2412 0.9994 0.7254; 0.3591 0.4992 0.7172; 0.7403 0.9992 0.7145; 0.2512 0.7599 0.6603; 0.2513 0.2387 0.6602; 0.7486 0.2592 0.6575; 0.7486 0.7394 0.6573; 0.2500 0.4998 0.5980; 0.7477 0.9999 0.5956; 0.2474 0.9986 0.5942; 0.7505 0.4986 0.5939; 0.2502 0.2527 0.5323; 0.7495 0.7512 0.5319; 0.2495 0.7458 0.5317; 0.7501 0.2471 0.5312; 0.2501 0.0011 0.4688; 0.7496 0.5025 0.4683; 0.2496 0.4971 0.4681; 0.7503 0.9957 0.4677; 0.2508 0.7497 0.4061; 0.7476 0.2497 0.4058; 0.2479 0.2484 0.4044; 0.7503 0.7485 0.4020; 0.2489 0.5089 0.3427; 0.2489 0.9891 0.3425; 0.7516 0.0096 0.3398; 0.7515 0.4884 0.3397; 0.2408 0.2492 0.2855; 0.8594 0.7491 0.2828; 0.7416 0.2487 0.2746; 0.3666 0.6560 0.2643; 0.3664 0.8413 0.2643; 0.8540 0.2489 0.2320", "Ce": "0.5110 0.2369 0.7204; 0.5108 0.7617 0.7203; 0.0150 0.4993 0.6634; 0.9934 0.9992 0.6567; 0.5003 0.2523 0.5951; 0.5006 0.7462 0.5949; 0.9981 0.4997 0.5325; 0.0002 0.9985 0.5314; 0.5003 0.2497 0.4686; 0.4981 0.7486 0.4675; 0.0008 0.5020 0.4051; 0.0005 0.9960 0.4049; 0.4937 0.2491 0.3433; 0.5154 0.7489 0.3366; 0.0112 0.4866 0.2797; 0.0115 0.0113 0.2796"}}, "run_times": ["a crystal's r²SCAN+rVV10 relaxation in VASP, with steps from PET-MAD (12 atoms): 352 s on 16 vCPUs (AMD EPYC).", "a search of the faces with the learned potential PET-MAD, 5 runs (48 to 52 atoms): 174 to 341 s each on 16 vCPUs (AMD EPYC, Intel Xeon).", "a film's r²SCAN+rVV10 relaxation in VASP, with steps from PET-MAD, 5 runs (48 to 52 atoms): 680 to 1,426 s each on 16 vCPUs (AMD EPYC, Intel Xeon).", "relaxations with the learned potential PET-MAD, 2 runs (48 to 52 atoms): 30 to 60 s each on 8 vCPUs (AMD EPYC, Intel Xeon).", "a film's single points in VASP, in r²SCAN+rVV10, r²SCAN, PBEsol and the LDA, with Bader's charges by critic2, 2 runs (48 to 52 atoms): 1,208 to 1,310 s each on 16 vCPUs (AMD EPYC).", "a film's r²SCAN+rVV10 single point in VASP, as a triplet (52 atoms): 1,870 s on 16 vCPUs (Intel Xeon).", "a film's one-shot HSE06 single point in VASP, after one in r²SCAN+rVV10, 2 runs (48 to 52 atoms): 987 to 1,100 s each on 16 vCPUs (AMD EPYC).", "a crystal's single points in VASP, in r²SCAN+rVV10, r²SCAN, PBEsol and the LDA, with Bader's charges by critic2 (12 atoms): 156 s on 8 vCPUs (AMD EPYC).", "a crystal's one-shot HSE06 single point in VASP, after one in r²SCAN+rVV10, 2 runs (12 atoms): 147 to 158 s each on 8 vCPUs (AMD EPYC).", "a crystal's single points in VASP, in r²SCAN+rVV10, r²SCAN, PBEsol and the LDA, with Bader's charges by critic2 (12 atoms): 230 s on 16 vCPUs (AMD EPYC).", "a film's HSE06 single point in VASP, after one in r²SCAN+rVV10 (48 atoms): 6,214 s on 32 vCPUs (Intel Xeon).", "a crystal's HSE06 single point in VASP, after one in r²SCAN+rVV10 (12 atoms): 1,293 s on 16 vCPUs (AMD EPYC).", "a molecule's r²SCAN+rVV10 relaxation in VASP, with steps from PET-MAD, and its single points in the other functionals (2 atoms): 832 s on 16 vCPUs (AMD EPYC)."]}